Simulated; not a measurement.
{"formula": "Ag2FeSnSe4", "space_group": "Pmn2_1", "property": "band gap and magnetic moments under pressure", "method": {"name": "r²SCAN+rVV10, from cells of slightly less and more volume with the shape and atoms relaxed, at 0 K", "program": "dft", "known_error": "In our tests of r²SCAN on nine mostly stiff crystals without moments, the gap's dE/d ln V was on average 1.0 eV from the measured one and its dE/dP 7 meV per GPa, though a soft crystal's error per GPa can be many times that, and those tests say nothing of a magnet's slopes."}, "notes": ["The slopes leave out spin–orbit coupling, which can change them.", "The remaining notes are on the crystal's structure and ground state.", "r²SCAN+rVV10 can choose the wrong magnetic order, or give one to a crystal that really has none."], "caution": "The crystal's structure or ground state is in some doubt; see the notes after the results.", "values": {"gap_slope_with_pressure_meV_per_GPa": 32.1, "gap_slope_with_log_volume_eV": -1.71, "least_direct_gap_slope_with_log_volume_eV": -1.97, "log_moment_slope_with_log_volume": 0.14, "hydrostatic_bulk_modulus_GPa": 53.2}, "structure": {"cell": {"a": 8.157, "b": 7.322, "c": 6.925}, "sites": [["Ag", "4b", 0.2475, 0.1789, 0], ["Fe", "2a", 0, 0.3353, 0.4763], ["Sn", "2a", 0, 0.6601, 0.9833], ["Se", "2a", 0, 0.3426, 0.8276], ["Se", "2a", 0, 0.6421, 0.3548], ["Se", "4b", 0.2411, 0.1638, 0.3758]], "relaxed_in": "r²SCAN+rVV10", "starting_structure": "a calculated one from the Materials Cloud three-dimensional crystals database, as copied in the data set Massive Atomic Diversity"}, "ground_state": {"method": "r²SCAN+rVV10", "program": "dft", "energy_above_hull_meV_per_atom": 46, "band_gap_eV": 0.25, "band_gap_with_spin_orbit_eV": 0.25, "magnetic_order": "antiferromagnetic"}, "notes_on_the_results": {"notes": ["With 1% less and more volume (steps of 0.01 in ln V), and the shape and atoms relaxed, in the same magnetic order, the pressure changes by +0.54 and −0.52 GPa, which is a bulk modulus of 53.2 GPa. Each 1% of volume changes a by 0.39%, b by 0.38% and c by 0.24%.", "The r²SCAN+rVV10 gap changes by +17 meV when squeezed and by −17 meV when stretched, so dE/d ln V is −1.71 eV and dE/dP is 32.1 meV per GPa.", "The least direct gap changes by +20 meV when squeezed and by −19 meV when stretched, so its dE/d ln V is −1.97 eV and its dE/dP is 36.9 meV per GPa.", "The integral of the spin density's size, which is 0.50 μB per atom, changes by −0.14% when squeezed and by +0.14% when stretched, so d ln m/d ln V is 0.14.", "The remaining notes are on the crystal's structure and ground state.", "Calculated moments can open a gap as narrow as this crystal's in one that is really a metal, as r²SCAN's do in TaSe₂, though a real gap may also be wider."]}, "run_times": {"this_property": ["r²SCAN+rVV10 relaxation in a fixed cell, 6 runs (32 atoms, 48 k-points, spin-polarised): from 65 s (1 step) to 3.8 min (5 steps) on 16 vCPUs, summing to 14 min.", "r²SCAN+rVV10 single point with band energies, 3 runs (32 atoms, 48 k-points, bands at 56 k-points, spin-polarised): 2.3 to 3.1 min each on 16 vCPUs (AMD EPYC), summing to 8.3 min.", "Together these used 6.0 vCPU-hours."]}}